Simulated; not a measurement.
{"formula": "Y6Co2Zn", "space_group": "Immm", "property": "Bader charges", "method": {"name": "r²SCAN, with Bader's analysis of the density", "program": "our DFT code", "known_error": "In our tests on over 100 crystals, our DFT code's and VASP's mean charges of an element differed by 0.01 e in the median, and by about 0.3 e at most, in perchlorates, where our DFT code's match a calculation with all the electrons."}, "notes": ["Sites are numbered by element in the order of the structure's list, and are given only where an element's atoms differ by 0.05 e or more.", "A Bader charge is not an oxidation state: in a salt it's usually smaller, and in an alloy it also counts how the atoms share the space.", "Our own script averages the atoms' charges, and gives any maximum of the density on a bond between two like atoms of a non-metal or metalloid to those atoms.", "Electrons between the atoms, as in an electride, count as an atom's unless the density has a maximum there.", "The remaining notes are on the crystal's structure and ground state.", "r²SCAN puts the magnetic metals Cr, Fe and Co too low in energy beside many of their compounds, so one that has been made can seem unstable, most of all where that element is among its competing phases.", "r²SCAN can give a metal moments that are too large, or that the real one lacks, and can choose the wrong order."], "caution": "The crystal's structure or ground state is in some doubt; see the notes after the results.", "structure": {"cell": {"a": 9.391, "b": 9.601, "c": 9.925}, "sites": [["Y", "8l", 0, 0.2986, 0.2279], ["Y", "8m", 0.2019, 0, 0.1802], ["Y", "8n", 0.285, 0.3177, 0], ["Co", "4g", 0, 0.1184, 0], ["Co", "4i", 0, 0, 0.3911], ["Zn", "2b", 0, 0.5, 0.5], ["Zn", "2d", 0.5, 0, 0.5]], "relaxed_in": "r²SCAN", "starting_structure": "a calculated one from the Open Quantum Materials Database"}, "values": {"mean_charges_e": {"Y": 1.03, "Co": -1.97, "Zn": -2.25}, "charges_of_unlike_sites_e": {"Y1": 0.72, "Y2": 1.16, "Y3": 1.21, "Co1": -1.93, "Co2": -2.01, "Zn1": -2.33, "Zn2": -2.16}, "mean_basin_volumes_Å3": {"Y": 22.0, "Co": 26.8, "Zn": 38.0}}, "ground_state": {"method": "r²SCAN", "program": "our DFT code", "energy_above_hull_meV_per_atom": 20, "magnetic_order": "antiferromagnetic", "kind_of_order_is_decided_in_this_method": false}, "notes_on_the_results": {"notes": ["The remaining notes are on the crystal's structure and ground state.", "The magnetic order is undecided, since the lowest states are too close to rank with confidence."]}, "run_times": {"this_property": ["Our DFT code, r²SCAN single point with Bader charges (36 atoms, 108 k-points, spin-polarised): 6.0 min on 16 vCPUs (AMD EPYC)."]}}